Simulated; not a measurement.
{"formula": "CsTmZnTe3", "space_group": "Cmcm", "property": "relaxed structure and ground state", "method": {"name": "vdW-DF2", "program": "VASP 6.6.1", "in_general": "The crystal is relaxed with density functional theory in VASP, a plane-wave PAW code, using vdW-DF2, a nonlocal van der Waals functional, with spin. DFT starts from a learned potential's guess (PET-MAD or PET-OMat) where that lies near the starting structure, and from the starting structure too where the guess goes far. A few collinear magnetic orders are tried wherever a moment survives, and the relaxation keeps the starting symmetry unless such an order lowers it. All this is at 0 K, for perfectly ordered crystals, without zero-point energy, spin–orbit coupling or a Hubbard U. VASP gives the energies, forces and stresses, and our own optimiser moves the atoms and the cell, with the stress corrected for the finite cutoff.", "caveats": ["Holding 4f in the core can leave false steps in formation energy against La and Lu, which keep it in the valence. We haven't measured them in vdW-DF2. A frozen 4f shell overstates the lanthanides' contraction. In our r²SCAN tests against measured cells, insulators' volumes were typically 2% too large with Pr or Nd and 1 to 2% too small with Dy to Tm, against 0.5% too large with Y, La or Lu.", "Spin–orbit coupling, which is left out, may narrow this gap. In our tests on 257 tellurides, pooled over methods from PBE and r²SCAN to hybrids and G₀W₀, it took 0.2 eV off the gap in the median, and up to 0.6.", "Our PAW files hold the 4f electrons of Tm in the core, as those of a trivalent ion, so its 4f moments and levels are left out unless a method treats that shell by name."]}, "notes": ["Tm is calculated as trivalent, with its 4f electrons held in the core, so their moment and levels are left out.", "Holding 4f in the core can leave false steps in formation energy against La and Lu, which keep it in the valence. We haven't measured them in vdW-DF2. A frozen 4f shell overstates the lanthanides' contraction. In our r²SCAN tests against measured cells, insulators' volumes were typically 2% too large with Pr or Nd and 1 to 2% too small with Dy to Tm, against 0.5% too large with Y, La or Lu."], "values": {"volume_Å3_per_atom": 39.11, "density_g_per_cm3": 5.31, "formation_energy_eV_per_atom": -1.132, "band_gap_eV": 1.29, "least_direct_gap_eV": 1.29, "magnetic_order_without_4f_moments": "none"}, "structure": {"cell": {"a": 4.546, "b": 17.238, "c": 11.978}, "sites": [["Cs", "4c", 0, 0.2553, 0.25], ["Tm", "4a", 0, 0, 0], ["Zn", "4c", 0, 0.5427, 0.25], ["Te", "4c", 0, 0.9423, 0.25], ["Te", "8f", 0, 0.3789, 0.5534]], "relaxed_in": "vdW-DF2", "starting_structure": "a measured one from the Crystallography Open Database", "before_relaxation": {"space_group": "Cmcm", "cell": {"a": 4.347, "b": 16.712, "c": 11.516}, "sites": [["Cs", "4c", 0, 0.2551, 0.25], ["Tm", "4a", 0, 0, 0], ["Zn", "4c", 0, 0.5396, 0.25], ["Te", "4c", 0, 0.9411, 0.25], ["Te", "8f", 0, 0.3784, 0.5545]]}}, "measured": ["Measured at 153 K: a = 4.347 Å, b = 16.712 Å and c = 11.516 Å (Yao et al., Inorganic Chemistry, 2004; COD 4312037). The relaxed volume is 12.2% larger. In the measured cell, the relaxed fractional coordinates put every atom within 0.06 Å of its measured place."], "notes_on_the_results": {"notes": ["Relaxed CsTmZnTe₃: space group Cmcm, 12 atoms in the primitive cell, 39.11 Å³ per atom, 5.31 g/cm³", "Neighbours: Cs has 8 Te (2 at 3.95, 4 at 4.01 and 2 at 4.21 Å). Tm has 6 Te (4 at 3.15 and 2 at 3.16 Å) [TmTe₆ octahedron]. Zn has 4 Te (2 at 2.72 and 2 at 2.86 Å) [ZnTe₄ tetrahedron, angles 105 to 120°]. Te1 has 2 Zn at 2.86 Å (105° apart), 2 Tm at 3.16 Å and 2 Cs at 3.95 Å. Te2 has 1 Zn at 2.72 Å, 2 Tm at 3.15 Å and 3 Cs (2 at 4.01 and 1 at 4.21 Å). The shortest Tm–Zn distance is 3.83 Å.", "Formation energy: −1.132 eV per atom, from bcc Cs (space group Im-3m), hcp Tm (space group P6_3/mmc), hcp Zn (space group P6_3/mmc) and trigonal Te (space group P3_121).", "Magnetism: no moments survive from a start with parallel spins. Tm's 4f moment is left out, since its 4f electrons are held in the core.", "Band gap (vdW-DF2): 1.29 eV, direct, at Γ. Spin–orbit coupling, which is left out, may narrow this gap. In our tests on 257 tellurides, pooled over methods from PBE and r²SCAN to hybrids and G₀W₀, it took 0.2 eV off the gap in the median, and up to 0.6."]}, "run_times": {"this_calculation": ["VASP, vdW-DF2 single point (12 atoms, 10 k-points, spin-polarised, light settings): 65 s on 16 vCPUs (AMD EPYC).", "The learned potential PET-OMat, finite-difference Hessian to precondition DFT's relaxation, 2 runs (12 atoms): 11 to 13 s each on 4 vCPUs (AMD EPYC).", "VASP, vdW-DF2 relaxation, 2 runs (12 atoms): 6.0 min (81 k-points, 3 steps) and 6.5 min (10 k-points, 5 steps) on 16 vCPUs (AMD EPYC).", "VASP, vdW-DF2 single point with band energies (12 atoms, 24 k-points, bands at 52 k-points): 3.2 min on 16 vCPUs (AMD EPYC).", "Together these used 4.5 vCPU-hours."]}}